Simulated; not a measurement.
{"formula": "Sn2Te5", "space_group": "C2/m", "property": "surface energy and band edges", "of": {"face": "(2 0 -1)", "termination": "Te, with Te at 0.18 Å and Sn at 1.52 Å beneath it as cut"}, "method": {"name": "r²SCAN+rVV10 on a slab, with HSE06 for the band edges that are marked so", "program": "dft", "known_error": "In our tests on ten faces, ionisation energies were on average 0.4 eV off in HSE06 and 0.8 in r²SCAN, and up to 1.1 and 1.7 too low (MgO), and seven faces' affinities 0.3 and 0.4 eV off on average, and up to 0.9 and 1.2; the surface energy is untested."}, "notes": ["The band edges given are the crystal's own.", "The surface stress is rough: in our test on one face of a metal, it went from 0.8 to 1.9 N/m with the mesh and the thickness.", "Layers, chains or molecules can stay where the learned potential left them, with forces under the limit, so the outer atoms' moves are unsure.", "The cut breaks 2.9 Te–Te (2.88 Å) bonds per nm², for the two new faces together.", "The slab is bare and stoichiometric. A learned potential (PET-OMat) chose its cut and starting positions, from which r²SCAN+rVV10 relaxed it, with its middle held. A reconstruction may have been missed.", "The values leave out spin–orbit coupling."], "caution": "Some of these results are doubtful; see the notes after them.", "values": {"surface_energy_J_per_m2": 0.32, "ionisation_energy_eV": 4.66, "electron_affinity_eV": 4.49, "ionisation_energy_hse06_eV": 4.76, "electron_affinity_hse06_eV": 4.38, "work_function_eV": 4.84, "gap_at_face_eV": 0.0, "tensile_surface_stress_averaged_over_directions_N_per_m": -0.3, "outer_atoms_move_out_from_slab_middle_A": {"Te": -0.44}}, "structure": {"cell": {"a": 14.419, "b": 4.288, "c": 9.673, "beta": 124.97}, "sites": [["Sn", "4i", 0.3779, 0, 0.6386], ["Te", "2a", 0, 0, 0], ["Te", "4i", 0.1191, 0, 0.5709], ["Te", "4i", 0.3899, 0, 0.0872]], "relaxed_in": "r²SCAN+rVV10", "starting_structure": "a calculated one from the Alexandria database", "slab": {"atoms": 21, "thickness_A": 21.2, "surface_cell": {"a": 4.29, "b": 8.38, "gamma": 75.2}}}, "ground_state": {"method": "r²SCAN+rVV10", "program": "dft", "energy_above_hull_meV_per_atom": 74, "magnetic_order": "none"}, "notes_on_the_results": {"notes": ["The face has states of its own at the Fermi level. Moments or a larger reconstruction could open a gap and lower the energy.", "In the slab's middle the Fermi level lies 0.2 eV under the crystal's gap. In a thick crystal, charge would pass between the face and the inside and bend the bands, so the ionisation energy and the affinity may be too low by about as much.", "HSE06 was run on a mesh that is coarse for a slab with no gap, so its band edges are less sure.", "The remaining notes are on the crystal's structure and ground state.", "In r²SCAN+rVV10, a gap as narrow as this crystal's is often half the real one, or less."]}, "run_times": {"this_property": ["The learned potential PET-OMat, first guess at the structure, which DFT may not use (7 atoms): 9 s on 4 vCPUs (AMD EPYC).", "The learned potential PET-OMat, screening and relaxations of candidate slabs, 3 runs (at most 128 atoms): from 21 s (1 face) to 2.2 min (14 faces) on 16 vCPUs, summing to 3.0 min.", "r²SCAN+rVV10 relaxation in a fixed cell (21 atoms, 18 k-points, cell with vacuum, 7 steps): 46 s on 16 vCPUs (Intel Xeon).", "r²SCAN+rVV10 single point, 3 runs: from 20 s (21 atoms, 21 k-points, cell with vacuum) to 38 s (7 atoms, 126 k-points) on 4 vCPUs, summing to 79 s.", "r²SCAN+rVV10 relaxation in a fixed cell (28 atoms, 18 k-points, cell with vacuum, 9 steps): 3.0 min on 4 vCPUs (Intel Xeon 6975P-C).", "r²SCAN+rVV10 relaxation in a fixed cell, 5 runs (cell with vacuum): from 12 s (14 atoms, 18 k-points, 5 steps) to 1.9 min (21 atoms, 45 k-points, 12 steps) on 16 vCPUs (Intel Xeon), summing to 4.3 min.", "r²SCAN+rVV10 single point, 2 runs (28 atoms, cell with vacuum): 98 s (21 k-points) and 1.8 min (16 k-points) on 4 vCPUs (Intel Xeon).", "r²SCAN+rVV10 single point, 7 runs: from 8 s (21 atoms, 8 k-points, cell with vacuum) to 70 s (21 atoms, 91 k-points, cell with vacuum) on 16 vCPUs, summing to 3.4 min.", "r²SCAN+rVV10 single point with band energies, 2 runs (cell with vacuum): 35 s (28 atoms, 21 k-points, bands at 21 k-points) and 97 s (42 atoms, 16 k-points, bands at 20 k-points) on 16 vCPUs.", "r²SCAN+rVV10 single point with band energies (7 atoms, 81 k-points, bands at 1 k-point): 5 s on 4 vCPUs (AMD EPYC 9R45).", "HSE06 single point with band energies, 2 runs (7 atoms, 81 k-points): 31 s (bands at 9 k-points) and 32 s (bands at 5 k-points) on 16 vCPUs (AMD EPYC).", "HSE06 single point, 3 runs (cell with vacuum): from 46 s (14 atoms, 15 k-points) to 76 s (28 atoms, 6 k-points) on 16 vCPUs, summing to 3.2 min.", "Together these used 5.3 vCPU-hours.", "These runs were for 3 cuts of its faces together."]}}